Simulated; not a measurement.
{"formula": "Zn2SeS", "space_group": "R3m", "property": "dielectric response", "method": {"name": "r²SCAN perturbation theory, at 0 K", "program": "dft", "known_error": "In our tests against measurements, in r²SCAN, electronic permittivities of main-group and closed-shell compounds were typically 4% too high (65 crystals), and static ones under 20 were 4% off (85, mostly measured at room temperature)."}, "notes": ["The indices and the reflectance, at normal incidence, hold well below the gap and above the vibrations, and the polarisability is by Clausius and Mossotti's relation. A single permittivity is a mean over directions, and the single index and the reflectance follow from the mean electronic permittivity. The principal indices are listed lowest first, and the birefringence is their spread.", "Tensors have x along a and y in the plane of a and b, and a Born tensor is that of the atom at its site's listed position, with a row for each direction of the field. An element's sites are numbered in the structure's order.", "The listed frequencies are harmonic, at Γ and transverse, with each degenerate set given once. Stability away from Γ wasn't calculated.", "The static permittivity is for a cell that keeps its shape, so it leaves out any part from a piezoelectric strain.", "The remaining notes are on the crystal's structure and ground state.", "The gap in r²SCAN is typically 20 to 30% too narrow, by our tests."], "caution": "Some of these results are doubtful; see the notes after them.", "values": {"static_permittivity": 9.07, "electronic_permittivity": 5.91, "ionic_permittivity": 3.16, "refractive_index": 2.43, "principal_refractive_indices": [2.428, 2.433, 2.433], "birefringence": 0.005, "reflectance_below_the_gap": 0.174, "electronic_polarisability_Å3_per_formula_unit": 12.5, "static_permittivity_tensor": [[9.1, 0, 0], [0, 9.1, 0], [0, 0, 9.02]], "electronic_permittivity_tensor": [[5.92, 0, 0], [0, 5.92, 0], [0, 0, 5.89]], "born_charges_e": [{"site": "Zn1", "mean": 1.98, "tensor": [[2.0, 0, 0], [0, 2.0, 0], [0, 0, 1.95]]}, {"site": "Zn2", "mean": 2.07, "tensor": [[2.05, 0, 0], [0, 2.05, 0], [0, 0, 2.12]]}, {"site": "Se", "mean": -1.93, "tensor": [[-1.93, 0, 0], [0, -1.93, 0], [0, 0, -1.91]]}, {"site": "S", "mean": -2.12, "tensor": [[-2.11, 0, 0], [0, -2.11, 0], [0, 0, -2.15]]}], "infrared_active_frequencies_cm-1": [63, 188, 210, 217, 260, 301], "permittivity_that_each_adds": [0.01, 0.01, 0.7, 1.08, 1.03, 0.34], "other_optical_frequencies_cm-1": [], "highest_polar_longitudinal_frequency_cm-1": 333}, "structure": {"cell": {"a": 3.908, "c": 19.163}, "sites": [["Zn", "3a", 0, 0, 0], ["Zn", "3a", 0, 0, 0.4926], ["Se", "3a", 0, 0, 0.6207], ["S", "3a", 0, 0, 0.1216]], "relaxed_in": "r²SCAN", "starting_structure": "a calculated one from the Materials Project"}, "ground_state": {"method": "r²SCAN", "program": "dft", "energy_above_hull_meV_per_atom": 13, "magnetic_order": "none"}, "notes_on_the_results": {"notes": ["The k-mesh may be coarse for the vibrations. It wasn't refined further, since a small error in their forces would change the static permittivity by under 4%.", "Of the 3.16 that the ions add to the mean permittivity, 1.08 comes from the vibration at 217 cm⁻¹ (kinetic energy 52% Zn and 47% Se), 1.03 from that at 260 cm⁻¹ (72% S and 27% Zn) and 0.70 from that at 210 cm⁻¹ (59% Se and 41% Zn). The polar vibrations' mean frequency, weighted by what each adds and taken over inverse squares, is 234 cm⁻¹.", "The lowest optical vibration's kinetic energy is 66% Zn, 19% Se and 15% S, and the highest one's 82% S and 13% Zn."]}, "run_times": {"this_property": ["r²SCAN DFPT Γ-point phonons, permittivity and Born charges with their ground state (4 atoms, 196 k-points, 196-point k-mesh for the density and further k-points of its own for the field's response): 41 s on 4 vCPUs (AMD EPYC)."]}}